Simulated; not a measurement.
{"formula": "Sr3Fe3NbSi2O14", "space_group": "P321", "property": "electronic permittivity and Born charges", "method": {"name": "HSE06 perturbation theory, with the ions held, on the structure from r²SCAN+U (U = 2.5 eV on Fe), in its magnetic order and averaged over that order's domains", "program": "dft", "known_error": "In our tests of HSE06 on 15 magnetic insulators, beside four in which it gave no value or didn't finish, the electronic permittivity was typically 6% from the measured one, and no crystal's mean error was much over 10%, except in two compounds of Eu, whose values were 20 and 51% too high."}, "notes": ["The indices and the reflectance, at normal incidence, hold well below the gap and above the vibrations, and the polarisability is by Clausius and Mossotti's relation. A single permittivity is a mean over directions, and the single index and the reflectance follow from the mean electronic permittivity. The principal indices are listed lowest first, and the birefringence is their spread.", "Tensors have x along a and y in the plane of a and b, and a Born tensor is that of the atom at its site's listed position, with a row for each direction of the field. An element's sites are numbered in the structure's order.", "The structure's stability wasn't tested in HSE06.", "The remaining notes are on the crystal's structure and ground state.", "In our tests on oxides, the gap in r²SCAN with a U missed measured ones by 0.5 eV on average, and was about as often too wide as too narrow.", "r²SCAN+U can choose the wrong magnetic order, or give one to a crystal that really has none."], "caution": "Some of these results are doubtful; see the notes after them.", "structure": {"cell": {"a": 8.321, "c": 5.141}, "sites": [["Sr", "3e", 0.4302, 0, 0], ["Fe", "3f", 0.7519, 0, 0.5], ["Nb", "1a", 0, 0, 0], ["Si", "2d", "1/3", "2/3", 0.4605], ["O", "2d", "1/3", "2/3", 0.7718], ["O", "6g", 0.0842, 0.2188, 0.7689], ["O", "6g", 0.1669, 0.6923, 0.3289]], "relaxed_in": "r²SCAN+U (U = 2.5 eV on Fe)", "starting_structure": "a calculated one from the Materials Cloud three-dimensional crystals database, as copied in the data set Massive Atomic Diversity"}, "values": {"electronic_permittivity": 3.57, "refractive_index": 1.89, "principal_refractive_indices": [1.857, 1.857, 1.955], "birefringence": 0.098, "reflectance_below_the_gap": 0.095, "electronic_polarisability_Å3_per_formula_unit": 34.0, "electronic_permittivity_tensor": [[3.45, 0, 0], [0, 3.45, 0], [0, 0, 3.82]], "born_charges_e": [{"site": "Sr", "mean": 2.6, "tensor": [[2.99, 0, 0], [0, 2.31, 0.01], [0, -0.16, 2.5]]}, {"site": "Fe", "mean": 3.2, "tensor": [[3.41, 0, 0], [0, 2.64, 0.35], [0, -0.61, 3.55]]}, {"site": "Nb", "mean": 6.35, "tensor": [[5.11, 0, 0], [0, 5.11, 0], [0, 0, 8.83]]}, {"site": "Si", "mean": 3.39, "tensor": [[3.7, 0.2, 0], [-0.2, 3.7, 0], [0, 0, 2.77]]}, {"site": "O1", "mean": -1.87, "tensor": [[-1.75, 0, 0], [0, -1.75, 0], [0, 0, -2.12]]}, {"site": "O2", "mean": -2.37, "tensor": [[-1.61, -0.06, 0.55], [0.05, -2.36, 0.88], [0.61, 1.13, -3.15]]}, {"site": "O3", "mean": -2.09, "tensor": [[-3.09, 0.38, 0.07], [0.53, -1.62, -0.18], [0, -0.14, -1.56]]}]}, "ground_state": {"method": "r²SCAN+U", "program": "dft", "energy_above_hull_meV_per_atom": 13, "magnetic_order": "ferrimagnetic", "kind_of_order_is_decided_in_this_method": false}, "notes_on_the_results": {"notes": ["The field's k-mesh was a little too coarse. So HSE06's response is corrected by half of the change that PBEsol+U shows from that mesh to a converged one, since HSE06's electronic permittivity changed by about that share in our tests. Uncorrected, the mean electronic permittivity is 3.55.", "The remaining notes are on the crystal's structure and ground state.", "The magnetic order is undecided, since most of the net moment is that of Fe spins, alone or in chains or layers, on which the other spins' couplings largely cancel, and no order was obtained that differs only in that these alternate.", "A non-collinear magnetic order, of which none was calculated, is likely to be lower.", "In its magnetic order, a distortion shifts atoms by up to 0.02 Å, which is averaged out in the structure that is given."]}, "run_times": {"this_property": ["HSE06 single point (23 atoms, 9 k-points, spin-polarised): 31 s on 16 vCPUs (AMD EPYC).", "HSE06 DFPT permittivity and Born charges with their ground state (23 atoms, 9 k-points, spin-polarised): 13 min on 16 vCPUs (AMD EPYC).", "PBEsol+U single point (23 atoms, 32 k-points, spin-polarised): 29 s on 4 vCPUs (AMD EPYC).", "PBEsol+U single point (23 atoms, 120 k-points, spin-polarised): 24 s on 16 vCPUs (AMD EPYC).", "PBEsol+U single point with band energies, 2 runs (23 atoms, 120 k-points, spin-polarised): 32 s (bands at 41 k-points) and 58 s (bands at 89 k-points) on 16 vCPUs (AMD EPYC).", "PBEsol+U DFPT permittivity and Born charges with their ground state (23 atoms, 9 k-points, spin-polarised): 51 s on 16 vCPUs (AMD EPYC).", "PBEsol+U DFPT permittivity and Born charges with their ground state (23 atoms, 48 k-points, 360-point k-mesh for the field's response in a reduced basis, spin-polarised): 7.8 min on 32 vCPUs (AMD EPYC).", "Together these used 8.6 vCPU-hours."]}}